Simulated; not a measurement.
{"formula": "NaTlBeCl4", "space_group": "P2_1/m", "property": "electric field gradients and quadrupole couplings", "method": {"name": "r²SCAN+rVV10", "program": "dft", "known_error": "In our tests on 74 crystals, 83 quadrupole couplings of various elements lay typically 10% from the measured ones, and within 25% four times in five, though small ones can be far off."}, "notes": ["The gradients are for atoms at rest. Vzz is the tensor's principal value of largest size. A coupling is the size of eQVzz/h, for the isotope's tabulated quadrupole moment Q (Stone, IAEA, INDC(NDS)-0833, 2021). A site's number counts its element's sites in the structure's order.", "Spin–orbit coupling is left out, which can move the gradients at and beside Tl. In our tests it moved some heavy elements' by next to nothing, and Bi's in Bi₂Se₃ by over half.", "We haven't compared a gradient at Tl with measurement, so the known error doesn't cover it.", "The remaining notes are on the crystal's structure and ground state.", "Without spin–orbit coupling, the gap in r²SCAN+rVV10 of a halide of Tl or Pb is typically about 10% too narrow.", "With spin–orbit coupling a gap in r²SCAN+rVV10 is usually too narrow, so it needn't be nearer the real one than the gap without."], "caution": "Some of these results are doubtful; see the notes after them.", "values": {"sites": {"Na": {"Vzz_1e21_V_per_m2": 0.42, "asymmetry": 0.86, "isotope": "23Na", "quadrupole_coupling_size_MHz": 1.06, "highest_NQR_line_MHz": 0.591}, "Tl": {"Vzz_1e21_V_per_m2": 4.96, "asymmetry": 0.91}, "Be": {"Vzz_1e21_V_per_m2": -0.031, "asymmetry": 0.29, "isotope": "9Be", "quadrupole_coupling_size_MHz": 0.039, "highest_NQR_line_MHz": 0.02}, "Cl1": {"Vzz_1e21_V_per_m2": 9.73, "asymmetry": 0.17, "Vzz_axis": "towards a neighbouring Be", "isotope": "35Cl", "quadrupole_coupling_size_MHz": 19.2, "highest_NQR_line_MHz": 9.66}, "Cl2": {"Vzz_1e21_V_per_m2": 8.05, "asymmetry": 0.13, "Vzz_axis": "towards a neighbouring Be", "isotope": "35Cl", "quadrupole_coupling_size_MHz": 15.9, "highest_NQR_line_MHz": 7.97}, "Cl3": {"Vzz_1e21_V_per_m2": 5.9, "asymmetry": 0.19, "Vzz_axis": "towards a neighbouring Be", "isotope": "35Cl", "quadrupole_coupling_size_MHz": 11.7, "highest_NQR_line_MHz": 5.86}}}, "structure": {"cell": {"a": 6.234, "b": 6.651, "c": 8.513, "beta": 109.52}, "sites": [["Na", "2e", 0.2226, 0.25, 0.0484], ["Tl", "2e", 0.2766, 0.25, 0.5754], ["Be", "2e", 0.7968, 0.25, 0.187], ["Cl", "2e", 0.5958, 0.25, 0.9466], ["Cl", "2e", 0.6131, 0.25, 0.3438], ["Cl", "4f", -0.0047, 0.5062, 0.7693]], "relaxed_in": "r²SCAN+rVV10", "starting_structure": "a calculated one from the Alexandria database"}, "ground_state": {"method": "r²SCAN+rVV10", "program": "dft", "energy_above_hull_meV_per_atom": 7, "magnetic_order": "none"}, "notes_on_the_results": {"notes": ["By Löwdin's projections, Cl1's p orbital along the axis of Vzz holds 1.68 electrons, and the two across it 1.90 each on average; Cl2's p orbital along the axis of Vzz holds 1.70 electrons, and the two across it 1.87 each on average; Cl3's p orbital along the axis of Vzz holds 1.72 electrons, and the two across it 1.87 each on average. These counts move charge from anions to cations, so they compare only between sites with like neighbours, and to about 0.03 electron. In our tests such counts followed large changes of a gradient, but not always those of about 10%.", "Where the asymmetry is near 1, Vzz's sign and axis say little."]}, "run_times": {"this_property": ["r²SCAN+rVV10 single point with electric field gradients (14 atoms, 120 k-points): 11 s on 16 vCPUs (Intel Xeon).", "r²SCAN+rVV10 single point (14 atoms, 120 k-points): 17 s on 16 vCPUs (Intel Xeon).", "Together these used 7.5 vCPU-minutes."]}}